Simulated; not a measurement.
{"formula": "Ag4SBr2", "space_group": "P2_1/m", "property": "Bader charges", "method": {"name": "r²SCAN+rVV10, with Bader's analysis of the density", "program": "our DFT code", "known_error": "In our tests on over 100 crystals, our DFT code's and VASP's mean charges of an element differed by 0.01 e in the median, and by about 0.3 e at most, in perchlorates, where our DFT code's match a calculation with all the electrons."}, "notes": ["A Bader charge is not an oxidation state: in a salt it's usually smaller, and in an alloy it also counts how the atoms share the space.", "Our own script averages the atoms' charges, and gives any maximum of the density on a bond between two like atoms of a non-metal or metalloid to those atoms.", "The remaining notes are on the crystal's structure and ground state.", "r²SCAN+rVV10 puts Cu's and Ag's filled d levels too high, so such a compound's gap is typically 0.6 to 1.1 eV too narrow, and can close."], "caution": "The crystal's structure or ground state is in some doubt; see the notes after the results.", "values": {"mean_charges_e": {"Ag": 0.4, "S": -0.69, "Br": -0.46}, "mean_basin_volumes_Å3": {"Ag": 20.5, "S": 20.9, "Br": 31.0}}, "structure": {"cell": {"a": 5.768, "b": 6.327, "c": 9.367, "beta": 105.38}, "sites": [["Ag", "2e", -0.0698, 0.25, 0.1376], ["Ag", "2e", 0.4536, 0.25, 0.1941], ["Ag", "4f", 0.195, 0.4844, 0.3972], ["S", "2e", 0.8391, 0.25, 0.3772], ["Br", "2e", 0.1562, 0.25, 0.9356], ["Br", "2e", 0.5137, 0.25, 0.6802]], "relaxed_in": "r²SCAN+rVV10", "starting_structure": "a calculated one from the Alexandria database"}, "ground_state": {"method": "r²SCAN+rVV10", "program": "our DFT code", "energy_above_hull_meV_per_atom": 61, "magnetic_order": "none"}, "notes_on_the_results": {"notes": ["The remaining notes are on the crystal's structure and ground state.", "The crystal's relaxation moved far from the starting structure."]}, "run_times": {"this_property": ["Our DFT code, r²SCAN+rVV10 single point with Bader charges (14 atoms, 120 k-points): 16 s on 16 vCPUs (Intel Xeon)."]}}